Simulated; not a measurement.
{"formula": "HgCd3O4", "space_group": "Pmn2_1", "property": "Seebeck coefficient against doping and temperature", "of": {"carriers": "holes"}, "method": {"name": "Boltzmann equation at a constant relaxation time, on r²SCAN's bands with spin–orbit coupling", "program": "The DFT code and BoltzTraP2 26.3.1", "known_error": "In our tests on six undoped semimetals at 300 K, it had the wrong sign in four, and missed the measured coefficients by 9 to 177 μV/K. In later tests with the DFT code on ScAs and WSi₂, whose bands overlap by over 1 eV, it had the right signs, and missed their small coefficients by up to 7 μV/K. In our tests on 18 doped crystals with gaps under 1 eV in r²SCAN, it missed 76 measured coefficients by 24 μV/K in the median, and nine in ten by under 100."}, "notes": ["BoltzTraP2 interpolated the bands from 132 k-points that symmetry leaves distinct, and misses further points near the edges by about 1 meV.", "The undoped values hang on the gap, and the coefficient above all on the assumption that electrons and holes have the same relaxation time.", "Each mass is that of one parabolic band with as many holes and the same conductivity or Seebeck coefficient. Those are of the holes alone, and count the undoped crystal's own among them.", "The values without an axis are for grains of all orientations side by side.", "While one sign of carrier conducts, the coefficient depends on how the relaxation time changes with energy, and not on its length. The second set of values has scattering in proportion to the density of states, which in doped crystals missed measurements by more, nearly always falling short, and sometimes had the wrong sign.", "Doping only moves the Fermi level in the static crystal's bands, which is crude at 10²¹ per cm³. Phonon drag and polarons are left out, and whether the crystal can be so doped or so heated isn't calculated."], "caution": "Some of these results are doubtful; see the notes after them.", "values": {"net_doping_per_cm3": [1e+18, 1e+19, 1e+20, 1e+21], "seebeck_coefficient_microvolt_per_K": {"300 K": [-80, -21, 166, 81], "600 K": [-68, -55, 103, 134], "900 K": [-66, -60, 21, 160]}, "seebeck_coefficient_with_scattering_by_density_of_states_microvolt_per_K": {"300 K": [-121, -150, -141, 39], "600 K": [-80, -89, -147, -34], "900 K": [-67, -70, -103, -142]}, "seebeck_coefficient_by_axis_microvolt_per_K": {"a": {"300 K": [-77, -23, 166, 79], "600 K": [-62, -49, 103, 132], "900 K": [-59, -53, 27, 156]}, "b": {"300 K": [-79, -24, 170, 78], "600 K": [-62, -49, 106, 134], "900 K": [-58, -52, 30, 160]}, "c": {"300 K": [-85, -12, 160, 91], "600 K": [-88, -75, 99, 140], "900 K": [-88, -83, -2, 166]}}, "conductivity_over_relaxation_time_1e18_per_ohm_m_s": {"300 K": [1.0, 0.84, 1.7, 14], "600 K": [3.0, 2.8, 2.6, 14], "900 K": [5.4, 5.2, 4.4, 13]}, "conductivity_over_relaxation_time_by_axis_1e18_per_ohm_m_s": {"a": {"300 K": [1.3, 1.0, 2.1, 17], "600 K": [3.5, 3.3, 3.1, 16], "900 K": [6.1, 5.9, 5.1, 15]}, "b": {"300 K": [1.2, 1.0, 2.0, 17], "600 K": [3.4, 3.2, 3.0, 16], "900 K": [6.0, 5.8, 5.0, 15]}, "c": {"300 K": [0.58, 0.48, 1.1, 9.5], "600 K": [2.1, 1.9, 1.6, 9.1], "900 K": [4.1, 3.9, 3.1, 8.4]}}, "undoped_seebeck_coefficient_microvolt_per_K": {"300 K": -83, "600 K": -69, "900 K": -67}, "undoped_seebeck_coefficient_with_scattering_by_density_of_states_microvolt_per_K": {"300 K": -116, "600 K": -79, "900 K": -66}, "undoped_seebeck_coefficient_by_axis_microvolt_per_K": {"a": {"300 K": -81, "600 K": -63, "900 K": -60}, "b": {"300 K": -83, "600 K": -63, "900 K": -59}, "c": {"300 K": -91, "600 K": -89, "900 K": -89}}, "undoped_conductivity_over_relaxation_time_1e18_per_ohm_m_s": {"300 K": 1.1, "600 K": 3.0, "900 K": 5.4}, "undoped_conductivity_over_relaxation_time_by_axis_1e18_per_ohm_m_s": {"a": {"300 K": 1.3, "600 K": 3.6, "900 K": 6.1}, "b": {"300 K": 1.3, "600 K": 3.5, "900 K": 6.0}, "c": {"300 K": 0.6, "600 K": 2.1, "900 K": 4.1}}, "undoped_carriers_of_each_sign_per_cm3": {"300 K": 6e+18, "600 K": 2.1e+19, "900 K": 4.4e+19}, "fermi_level_below_the_valence_band_top_eV": {"300 K": [-0.04, -0.02, 0.04, 0.17], "600 K": [-0.11, -0.09, -0.02, 0.14], "900 K": [-0.17, -0.16, -0.09, 0.11]}, "conductivity_mass_in_electron_masses": {"300 K": [1.4, 1.4, 1.7, 2.0], "600 K": [1.9, 1.9, 1.9, 2.1], "900 K": [2.1, 2.1, 2.1, 2.3]}, "seebeck_mass_in_electron_masses": {"300 K": [1.5, 1.6, 2.0, 2.8], "600 K": [2.3, 2.3, 2.4, 2.7], "900 K": [2.5, 2.5, 2.5, 2.6]}, "highest_power_factor_over_relaxation_time_1e10_W_per_m_K2_s": {"300 K": 9.6, "600 K": 25, "900 K": 32}, "doping_at_that_power_factor_per_cm3": {"300 K": 9e+20, "600 K": 1e+21, "900 K": 1e+21}, "seebeck_coefficient_at_that_power_factor_microvolt_per_K": {"300 K": 85, "600 K": 134, "900 K": 160}, "with_a_coefficient_of_at_least_100_microvolt_per_K": {"highest_power_factor_over_relaxation_time_1e10_W_per_m_K2_s": {"300 K": 9.2}, "doping_at_that_power_factor_per_cm3": {"300 K": 6e+20}, "seebeck_coefficient_at_that_power_factor_microvolt_per_K": {"300 K": 101}}, "gap_of_these_bands_eV": 0.01}, "structure": {"cell": {"a": 7.36, "b": 6.37, "c": 5.66}, "sites": [["Hg", "2a", 0, 0.1674, 0], ["Cd", "2a", 0, 0.835, 0.4926], ["Cd", "4b", 0.2489, 0.3326, 0.4929], ["O", "2a", 0, 0.1661, 0.589], ["O", "2a", 0, 0.8243, 0.1002], ["O", "4b", 0.2434, 0.6626, 0.6007]], "relaxed_in": "r²SCAN", "starting_structure": "a calculated one from the Alexandria database"}, "ground_state": {"method": "r²SCAN", "program": "dft", "energy_above_hull_meV_per_atom": 113, "magnetic_order": "none"}, "notes_on_the_results": {"notes": ["The undoped crystal's own electrons and holes change the coefficient by 10 μV/K or more up to 10²⁰ per cm³ at 300 K, up to 10²⁰ at 600 K and up to 10²¹ at 900 K, and the second set's often at heavier doping and lower temperature too. Those values, of which some even have their sign reversed, hang on the gap, and on giving electrons and holes the same relaxation time. r²SCAN usually makes a gap too narrow. HSE06 gives these bands a gap of 0.56 eV.", "The bands have a gap of 0.01 eV, against a gap or overlap of under 0.05 eV without spin–orbit coupling. A narrow gap or an overlap can change much with the method, and these results with it.", "Within 0.3 eV of their top, the valence bands have maxima at a point near k = (0, 0, 0.1) (2 valleys). Here k is in the reciprocal axes of the conventional cell. Valleys with a barrier of under 15 meV between them count as one.", "If the real crystal has a gap, even HSE06 may leave it too narrow or closed, since the structure was relaxed without one, which can move the bonds that set it.", "The highest power factor is sought among the dopings of 10¹⁷ to 10²¹ per cm³ that give the coefficient the carriers' own sign, and leave the Fermi level within 0.5 eV of the gap. At 600 and 900 K it is still rising at one of those limits. At 300 K its coefficient is under 100 μV/K in size, so the carriers' own conduction of heat would leave a poor thermoelectric.", "The remaining notes are on the crystal's structure and ground state.", "The ground state's bands, in r²SCAN, touch or overlap only slightly, and that functional can close a real gap."]}, "run_times": {"this_property": ["r²SCAN+SOC single point with band energies, 4 runs (16 atoms, 200 k-points): from 49 s (bands at 25 k-points) to 86 s (bands at 62 k-points) on 16 vCPUs (AMD EPYC), summing to 4.2 min.", "BoltzTraP2, band interpolation and Boltzmann transport (16 atoms, 24 bands, 132 irreducible k-points): 19 s on 4 vCPUs (AMD EPYC).", "BoltzTraP2, band interpolation and search for valleys (16 atoms, 24 bands, 132 irreducible k-points): 9 s on 4 vCPUs (AMD EPYC).", "Together these used 69 vCPU-minutes."]}}